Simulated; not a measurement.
{"series": "XPS lines: interstitial C in a stack of SiO₂ on 4H-SiC(1-100), by its depth at interface 1, 4H-SiC(1-100) under SiO₂", "what_changes": "its depth. The atom with the hole differs too, as each member says", "about": "These values are gathered from the members' own records, and the series may have further members that aren't given here. A pair of members is compared in the methods that have both. The methods disagree on it if two put it in opposite orders, each by more than any stated margin, and it's otherwise too close to tell if one is within that margin. Signs are counted likewise. A percentage is null where the mean size is within the margin. Agreement between methods doesn't show that they're right.", "quantities": [{"quantity": "the change that the defect makes in an atom's C 1s binding energy, in eV, with the defect in charge −1", "methods_and_checks": ["XPS binding energies by ΔSCF in VASP 6.6.1, with plane waves to 420 eV and PAW potentials, in the screened hybrid HSE06, the meta-GGA r²SCAN and the GGA PBEsol, each self-consistent. A binding energy is the total energy with one core electron taken from one atom, less the ground state's, with the atoms held. The valence electrons relax about the hole. The hole is spherical and has no spin, and the other core electrons are frozen, so there are no multiplets, spin–orbit splittings, satellites or widths. The structures were relaxed beforehand in our DFT code's HSE06. The runs have the one k-point (¼, ¼, ¼). The electron leaves the cell, and the hole's periodic images are removed by this study's own solution of Komsa and Pasquarello's model, with the layers' calculated optical permittivities. That leaves a lone hole at its nearest interface, with the thick layer on each side going on for ever, and with any layer of under 8.5 Å between them as it is. No layer has free carriers. The defect has the lowest form that a search found near its site, from starts that were built by rule or proposed by learned potentials. It's named as it was built, and its bonds show what it became. Only a few of the added and near atoms have a hole. Most near ones were picked for a bond to an added atom or for the largest change of their potential in our DFT code, so they aren't typical. Each charge has the spin that a search for lower electronic states found in our DFT code, and keeps it with the hole. Of the charges that stayed at the defect, those given are up to three that HSE06 has lowest as the Fermi level crosses the gap of 4H-SiC, with the one at its top, and the neutral one of a bare O vacancy. None under −4 was tried, and those over +4 only for some impurities and added protons. The defect's own images are removed by that model too, with static permittivities, and its cell is lined up with the clean stack at the far atoms. Each binding energy is calculated as a difference from the same line in a gas, and put on an absolute scale by the measured C 1s at 290.91 eV in CH₄ (as given in Huang, J. Chem. Theory Comput., 20, 7990, 2024). A shift uses no measured value. The valence edge of 4H-SiC is its bulk's, at the layer's middle in the clean stack, in each functional's own bands, and a crystal's includes spin–orbit coupling. Its distance from this cell's last filled level is our DFT code's, with r²SCAN's for PBEsol. A measurement from the Fermi level is higher by that level's height over the edge. Against measurements, this study's HSE06 values (r²SCAN's at metals) were off on average by 0.32 eV (28.4%) in 55 shifts of atoms at interfaces or defects (with the right sign in 50 of the 51 of 0.3 eV or more), 0.33 eV (12.1%) in 16 shifts between layers (with the right sign in 16 of the 16 of 0.3 eV or more) and 0.42 eV (42% of a typical shift of 1 eV) in 38 lines counted from another element's or from a metal's Fermi level. Our marks are 25% with nine right signs in ten for each of the first two groups, and 0.5 eV for the third. By those, the first misses. Without GeO₂'s values, whose miss led us to change Ge's PAW file, the first group was 0.29 eV (26.6%) off, and the first misses. 49 more measured values have no calculated one. A measured peak's assignment to a bonding is itself often inferred, and some were measured on another shell, as Ga's and Ge's 3d. As a test of the frozen core, HSE06's shifts between gas molecules were set against all-electron ΔSCF in PySCF: C 1s was, on average over 6 shifts, 0.09 eV (2%) off, mostly too large. Each value is one atom's, in one small model, and atoms of one bonding differ by a few tenths of an eV in a glass. The core is frozen but for the hole."], "members": [{"member": "interstitial C, 0.9 Å into the 4H-SiC from interface 1: C147, bonded to the added C, with bonds to three Si and one C", "note": "With the defect in charge −1, the added atom has pushed one of the stack's own over 2 Å away; Si153 lies 2.2 Å from its own site in the clean stack; 4 bonds beyond the defect's own atoms have formed or broken, so the changes include a rearrangement of the stack.", "HSE06": 0.19, "r²SCAN": 0.19, "PBEsol": 0.19}, {"member": "interstitial C, 1.1 Å into the amorphous SiO₂ from interface 1: C155, bonded to the added C, with bonds to three Si and one C", "note": "With the defect in charge −1, O200 lies 1.6 Å from its own site in the clean stack; 4 bonds beyond the defect's own atoms have formed or broken, so the changes include a rearrangement of the stack.", "HSE06": -1.19, "r²SCAN": -1.17, "PBEsol": -1.14}, {"member": "interstitial C, 1.2 Å into the amorphous SiO₂ from interface 1: C150, 3.4 Å from the defect's centre, with bonds to three Si", "HSE06": -3.85, "r²SCAN": -3.82, "PBEsol": -3.6}], "agreement": {"margin": 0.1, "all methods": {"on_each_member's_sign": {"agree": 3, "disagree": 0}, "on_each_pair's_order": {"agree": 3, "disagree": 0}}, "r²SCAN against HSE06": {"on_each_member's_sign": {"agree": 3, "disagree": 0}, "on_each_pair's_order": {"agree": 3, "disagree": 0}, "mean_difference": 0.0167, "mean_absolute_difference_as_percent_of_the_mean_size": 1.0, "mean_absolute_difference_in_changes_between_members_as_percent_of_their_mean_size": 0.7}, "PBEsol against HSE06": {"on_each_member's_sign": {"agree": 3, "disagree": 0}, "on_each_pair's_order": {"agree": 3, "disagree": 0}, "mean_difference": 0.1, "mean_absolute_difference_as_percent_of_the_mean_size": 5.7, "mean_absolute_difference_in_changes_between_members_as_percent_of_their_mean_size": 6.2}}}, {"quantity": "the change that the defect makes in an atom's C 1s binding energy, in eV, with the defect in charge +2", "methods_and_checks": ["XPS binding energies by ΔSCF in VASP 6.6.1, with plane waves to 420 eV and PAW potentials, in the screened hybrid HSE06, the meta-GGA r²SCAN and the GGA PBEsol, each self-consistent. A binding energy is the total energy with one core electron taken from one atom, less the ground state's, with the atoms held. The valence electrons relax about the hole. The hole is spherical and has no spin, and the other core electrons are frozen, so there are no multiplets, spin–orbit splittings, satellites or widths. The structures were relaxed beforehand in our DFT code's HSE06. The runs have the one k-point (¼, ¼, ¼). The electron leaves the cell, and the hole's periodic images are removed by this study's own solution of Komsa and Pasquarello's model, with the layers' calculated optical permittivities. That leaves a lone hole at its nearest interface, with the thick layer on each side going on for ever, and with any layer of under 8.5 Å between them as it is. No layer has free carriers. The defect has the lowest form that a search found near its site, from starts that were built by rule or proposed by learned potentials. It's named as it was built, and its bonds show what it became. Only a few of the added and near atoms have a hole. Most near ones were picked for a bond to an added atom or for the largest change of their potential in our DFT code, so they aren't typical. Each charge has the spin that a search for lower electronic states found in our DFT code, and keeps it with the hole. Of the charges that stayed at the defect, those given are up to three that HSE06 has lowest as the Fermi level crosses the gap of 4H-SiC, with the one at its top, and the neutral one of a bare O vacancy. None under −4 was tried, and those over +4 only for some impurities and added protons. The defect's own images are removed by that model too, with static permittivities, and its cell is lined up with the clean stack at the far atoms. Each binding energy is calculated as a difference from the same line in a gas, and put on an absolute scale by the measured C 1s at 290.91 eV in CH₄ (as given in Huang, J. Chem. Theory Comput., 20, 7990, 2024). A shift uses no measured value. The valence edge of 4H-SiC is its bulk's, at the layer's middle in the clean stack, in each functional's own bands, and a crystal's includes spin–orbit coupling. Its distance from this cell's last filled level is our DFT code's, with r²SCAN's for PBEsol. A measurement from the Fermi level is higher by that level's height over the edge. Against measurements, this study's HSE06 values (r²SCAN's at metals) were off on average by 0.32 eV (28.4%) in 55 shifts of atoms at interfaces or defects (with the right sign in 50 of the 51 of 0.3 eV or more), 0.33 eV (12.1%) in 16 shifts between layers (with the right sign in 16 of the 16 of 0.3 eV or more) and 0.42 eV (42% of a typical shift of 1 eV) in 38 lines counted from another element's or from a metal's Fermi level. Our marks are 25% with nine right signs in ten for each of the first two groups, and 0.5 eV for the third. By those, the first misses. Without GeO₂'s values, whose miss led us to change Ge's PAW file, the first group was 0.29 eV (26.6%) off, and the first misses. 49 more measured values have no calculated one. A measured peak's assignment to a bonding is itself often inferred, and some were measured on another shell, as Ga's and Ge's 3d. As a test of the frozen core, HSE06's shifts between gas molecules were set against all-electron ΔSCF in PySCF: C 1s was, on average over 6 shifts, 0.09 eV (2%) off, mostly too large. Each value is one atom's, in one small model, and atoms of one bonding differ by a few tenths of an eV in a glass. The core is frozen but for the hole."], "members": [{"member": "interstitial C, 0.9 Å into the 4H-SiC from interface 1: C147, bonded to the added C, with bonds to three Si and one C", "note": "With the defect in charge +2, Si153 lies 1.8 Å from its own site in the clean stack; 4 bonds beyond the defect's own atoms have formed or broken, so the changes include a rearrangement of the stack.", "HSE06": 2.27}, {"member": "interstitial C, 1.1 Å into the amorphous SiO₂ from interface 1: C150, bonded to the added C, with bonds to two Si and one C", "note": "With the defect in charge +2, the added atom has pushed one of the stack's own over 2 Å away; C150 lies 3.3 Å from its own site in the clean stack; O210 lies 1.7 Å from its own site in the clean stack; 13 bonds beyond the defect's own atoms have formed or broken, so the changes include a rearrangement of the stack. ", "HSE06": 0.18, "r²SCAN": 0.26, "PBEsol": 0.12}]}, {"quantity": "the change that the defect makes in an atom's C 1s binding energy, in eV, with the defect in charge 0", "methods_and_checks": ["XPS binding energies by ΔSCF in VASP 6.6.1, with plane waves to 420 eV and PAW potentials, in the screened hybrid HSE06, the meta-GGA r²SCAN and the GGA PBEsol, each self-consistent. A binding energy is the total energy with one core electron taken from one atom, less the ground state's, with the atoms held. The valence electrons relax about the hole. The hole is spherical and has no spin, and the other core electrons are frozen, so there are no multiplets, spin–orbit splittings, satellites or widths. The structures were relaxed beforehand in our DFT code's HSE06. The runs have the one k-point (¼, ¼, ¼). The electron leaves the cell, and the hole's periodic images are removed by this study's own solution of Komsa and Pasquarello's model, with the layers' calculated optical permittivities. That leaves a lone hole at its nearest interface, with the thick layer on each side going on for ever, and with any layer of under 8.5 Å between them as it is. No layer has free carriers. The defect has the lowest form that a search found near its site, from starts that were built by rule or proposed by learned potentials. It's named as it was built, and its bonds show what it became. Only a few of the added and near atoms have a hole. Most near ones were picked for a bond to an added atom or for the largest change of their potential in our DFT code, so they aren't typical. Each charge has the spin that a search for lower electronic states found in our DFT code, and keeps it with the hole. Of the charges that stayed at the defect, those given are up to three that HSE06 has lowest as the Fermi level crosses the gap of 4H-SiC, with the one at its top, and the neutral one of a bare O vacancy. None under −4 was tried, and those over +4 only for some impurities and added protons. The defect's own images are removed by that model too, with static permittivities, and its cell is lined up with the clean stack at the far atoms. Each binding energy is calculated as a difference from the same line in a gas, and put on an absolute scale by the measured C 1s at 290.91 eV in CH₄ (as given in Huang, J. Chem. Theory Comput., 20, 7990, 2024). A shift uses no measured value. The valence edge of 4H-SiC is its bulk's, at the layer's middle in the clean stack, in each functional's own bands, and a crystal's includes spin–orbit coupling. Its distance from this cell's last filled level is our DFT code's, with r²SCAN's for PBEsol. A measurement from the Fermi level is higher by that level's height over the edge. Against measurements, this study's HSE06 values (r²SCAN's at metals) were off on average by 0.32 eV (28.4%) in 55 shifts of atoms at interfaces or defects (with the right sign in 50 of the 51 of 0.3 eV or more), 0.33 eV (12.1%) in 16 shifts between layers (with the right sign in 16 of the 16 of 0.3 eV or more) and 0.42 eV (42% of a typical shift of 1 eV) in 38 lines counted from another element's or from a metal's Fermi level. Our marks are 25% with nine right signs in ten for each of the first two groups, and 0.5 eV for the third. By those, the first misses. Without GeO₂'s values, whose miss led us to change Ge's PAW file, the first group was 0.29 eV (26.6%) off, and the first misses. 49 more measured values have no calculated one. A measured peak's assignment to a bonding is itself often inferred, and some were measured on another shell, as Ga's and Ge's 3d. As a test of the frozen core, HSE06's shifts between gas molecules were set against all-electron ΔSCF in PySCF: C 1s was, on average over 6 shifts, 0.09 eV (2%) off, mostly too large. Each value is one atom's, in one small model, and atoms of one bonding differ by a few tenths of an eV in a glass. The core is frozen but for the hole."], "members": [{"member": "interstitial C, 0.9 Å into the 4H-SiC from interface 1: C147, bonded to the added C, with bonds to three Si and one C", "note": "With the defect in charge 0, the added atom has pushed one of the stack's own over 2 Å away; Si153 lies 2.2 Å from its own site in the clean stack; 4 bonds beyond the defect's own atoms have formed or broken, so the changes include a rearrangement of the stack.", "HSE06": 0.91, "r²SCAN": 0.88, "PBEsol": 0.81}, {"member": "interstitial C, 1.0 Å into the amorphous SiO₂ from interface 1: C155, bonded to the added C, with bonds to three Si and one C", "note": "With the defect in charge 0, O200 lies 1.5 Å from its own site in the clean stack; 4 bonds beyond the defect's own atoms have formed or broken, so the changes include a rearrangement of the stack.", "PBEsol": 0.7}, {"member": "interstitial C, 1.1 Å into the amorphous SiO₂ from interface 1: C150, 3.3 Å from the defect's centre, with bonds to three Si"}]}, {"quantity": "the change that the defect makes in an atom's Si 2p binding energy, in eV, with the defect in charge 0", "methods_and_checks": ["XPS binding energies by ΔSCF in VASP 6.6.1, with plane waves to 420 eV and PAW potentials, in the screened hybrid HSE06, the meta-GGA r²SCAN and the GGA PBEsol, each self-consistent. A binding energy is the total energy with one core electron taken from one atom, less the ground state's, with the atoms held. The valence electrons relax about the hole. The hole is spherical and has no spin, and the other core electrons are frozen, so there are no multiplets, spin–orbit splittings, satellites or widths. The structures were relaxed beforehand in our DFT code's HSE06. The runs have the one k-point (¼, ¼, ¼). The electron leaves the cell, and the hole's periodic images are removed by this study's own solution of Komsa and Pasquarello's model, with the layers' calculated optical permittivities. That leaves a lone hole at its nearest interface, with the thick layer on each side going on for ever, and with any layer of under 8.5 Å between them as it is. No layer has free carriers. The defect has the lowest form that a search found near its site, from starts that were built by rule or proposed by learned potentials. It's named as it was built, and its bonds show what it became. Only a few of the added and near atoms have a hole. Most near ones were picked for a bond to an added atom or for the largest change of their potential in our DFT code, so they aren't typical. Each charge has the spin that a search for lower electronic states found in our DFT code, and keeps it with the hole. Of the charges that stayed at the defect, those given are up to three that HSE06 has lowest as the Fermi level crosses the gap of 4H-SiC, with the one at its top, and the neutral one of a bare O vacancy. None under −4 was tried, and those over +4 only for some impurities and added protons. The defect's own images are removed by that model too, with static permittivities, and its cell is lined up with the clean stack at the far atoms. Each binding energy is calculated as a difference from the same line in a gas, and put on an absolute scale by the measured Si 2p at 107.3 eV in SiH₄ (as given in Ozaki, arXiv:1607.05544, 2016). A shift uses no measured value. The valence edge of 4H-SiC is its bulk's, at the layer's middle in the clean stack, in each functional's own bands, and a crystal's includes spin–orbit coupling. Its distance from this cell's last filled level is our DFT code's, with r²SCAN's for PBEsol. A measurement from the Fermi level is higher by that level's height over the edge. Against measurements, this study's HSE06 values (r²SCAN's at metals) were off on average by 0.32 eV (28.4%) in 55 shifts of atoms at interfaces or defects (with the right sign in 50 of the 51 of 0.3 eV or more), 0.33 eV (12.1%) in 16 shifts between layers (with the right sign in 16 of the 16 of 0.3 eV or more) and 0.42 eV (42% of a typical shift of 1 eV) in 38 lines counted from another element's or from a metal's Fermi level. Our marks are 25% with nine right signs in ten for each of the first two groups, and 0.5 eV for the third. By those, the first misses. Without GeO₂'s values, whose miss led us to change Ge's PAW file, the first group was 0.29 eV (26.6%) off, and the first misses. 49 more measured values have no calculated one. A measured peak's assignment to a bonding is itself often inferred, and some were measured on another shell, as Ga's and Ge's 3d. Of the shifts in the first two groups, Si's 36 were 0.20 eV (10.8%) off. As a test of the frozen core, HSE06's shifts between gas molecules were set against all-electron ΔSCF in PySCF: Si 2p was, on average over 5 shifts, 0.26 eV (12%) too large. Each value is one atom's, in one small model, and atoms of one bonding differ by a few tenths of an eV in a glass. The core is frozen but for the hole."], "members": [{"member": "interstitial C, 0.9 Å into the 4H-SiC from interface 1: Si153, 2.6 Å from the defect's centre, with bonds to two O and one C", "note": "With the defect in charge 0, the added atom has pushed one of the stack's own over 2 Å away; Si153 lies 2.2 Å from its own site in the clean stack; 4 bonds beyond the defect's own atoms have formed or broken, so the changes include a rearrangement of the stack.", "HSE06": -0.65, "r²SCAN": -0.67, "PBEsol": -0.53}, {"member": "interstitial C, 5.7 Å into the amorphous SiO₂ from interface 1: Si179, 4.8 Å from the defect's centre, with bonds to four O", "HSE06": -0.09, "r²SCAN": -0.09, "PBEsol": -0.08}], "agreement": {"margin": 0.1, "all methods": {"on_each_member's_sign": {"agree": 1, "disagree": 0, "too_close_to_tell": 1}, "on_each_pair's_order": {"agree": 1, "disagree": 0}}, "r²SCAN against HSE06": {"on_each_member's_sign": {"agree": 1, "disagree": 0, "too_close_to_tell": 1}, "on_each_pair's_order": {"agree": 1, "disagree": 0}, "mean_difference": -0.01, "mean_absolute_difference_as_percent_of_the_mean_size": 2.7, "mean_absolute_difference_in_changes_between_members_as_percent_of_their_mean_size": 3.6}, "PBEsol against HSE06": {"on_each_member's_sign": {"agree": 1, "disagree": 0, "too_close_to_tell": 1}, "on_each_pair's_order": {"agree": 1, "disagree": 0}, "mean_difference": 0.065, "mean_absolute_difference_as_percent_of_the_mean_size": 17.6, "mean_absolute_difference_in_changes_between_members_as_percent_of_their_mean_size": 19.6}}}, {"quantity": "the change that the defect makes in an atom's C 1s binding energy, in eV, with the defect in charge +1", "methods_and_checks": ["XPS binding energies by ΔSCF in VASP 6.6.1, with plane waves to 420 eV and PAW potentials, in the screened hybrid HSE06, the meta-GGA r²SCAN and the GGA PBEsol, each self-consistent. A binding energy is the total energy with one core electron taken from one atom, less the ground state's, with the atoms held. The valence electrons relax about the hole. The hole is spherical and has no spin, and the other core electrons are frozen, so there are no multiplets, spin–orbit splittings, satellites or widths. The structures were relaxed beforehand in our DFT code's HSE06. The runs have the one k-point (¼, ¼, ¼). The electron leaves the cell, and the hole's periodic images are removed by this study's own solution of Komsa and Pasquarello's model, with the layers' calculated optical permittivities. That leaves a lone hole at its nearest interface, with the thick layer on each side going on for ever, and with any layer of under 8.5 Å between them as it is. No layer has free carriers. The defect has the lowest form that a search found near its site, from starts that were built by rule or proposed by learned potentials. It's named as it was built, and its bonds show what it became. Only a few of the added and near atoms have a hole. Most near ones were picked for a bond to an added atom or for the largest change of their potential in our DFT code, so they aren't typical. Each charge has the spin that a search for lower electronic states found in our DFT code, and keeps it with the hole. Of the charges that stayed at the defect, those given are up to three that HSE06 has lowest as the Fermi level crosses the gap of 4H-SiC, with the one at its top, and the neutral one of a bare O vacancy. None under −4 was tried, and those over +4 only for some impurities and added protons. The defect's own images are removed by that model too, with static permittivities, and its cell is lined up with the clean stack at the far atoms. Each binding energy is calculated as a difference from the same line in a gas, and put on an absolute scale by the measured C 1s at 290.91 eV in CH₄ (as given in Huang, J. Chem. Theory Comput., 20, 7990, 2024). A shift uses no measured value. The valence edge of 4H-SiC is its bulk's, at the layer's middle in the clean stack, in each functional's own bands, and a crystal's includes spin–orbit coupling. Its distance from this cell's last filled level is our DFT code's, with r²SCAN's for PBEsol. A measurement from the Fermi level is higher by that level's height over the edge. Against measurements, this study's HSE06 values (r²SCAN's at metals) were off on average by 0.32 eV (28.4%) in 55 shifts of atoms at interfaces or defects (with the right sign in 50 of the 51 of 0.3 eV or more), 0.33 eV (12.1%) in 16 shifts between layers (with the right sign in 16 of the 16 of 0.3 eV or more) and 0.42 eV (42% of a typical shift of 1 eV) in 38 lines counted from another element's or from a metal's Fermi level. Our marks are 25% with nine right signs in ten for each of the first two groups, and 0.5 eV for the third. By those, the first misses. Without GeO₂'s values, whose miss led us to change Ge's PAW file, the first group was 0.29 eV (26.6%) off, and the first misses. 49 more measured values have no calculated one. A measured peak's assignment to a bonding is itself often inferred, and some were measured on another shell, as Ga's and Ge's 3d. As a test of the frozen core, HSE06's shifts between gas molecules were set against all-electron ΔSCF in PySCF: C 1s was, on average over 6 shifts, 0.09 eV (2%) off, mostly too large. Each value is one atom's, in one small model, and atoms of one bonding differ by a few tenths of an eV in a glass. The core is frozen but for the hole."], "members": [{"member": "interstitial C, 0.9 Å into the 4H-SiC from interface 1: C147, bonded to the added C, with bonds to three Si and one C", "note": "With the defect in charge +1, the added atom has pushed one of the stack's own over 2 Å away; Si153 lies 2.0 Å from its own site in the clean stack; 4 bonds beyond the defect's own atoms have formed or broken, so the changes include a rearrangement of the stack.", "HSE06": 1.6, "r²SCAN": 1.56, "PBEsol": 1.42}, {"member": "interstitial C, 1.1 Å into the amorphous SiO₂ from interface 1: C155, bonded to the added C, with bonds to three Si and one C", "note": "With the defect in charge +1, O200 lies 1.5 Å from its own site in the clean stack; 4 bonds beyond the defect's own atoms have formed or broken, so the changes include a rearrangement of the stack.", "HSE06": 1.25, "r²SCAN": 1.28, "PBEsol": 1.12}], "agreement": {"margin": 0.1, "all methods": {"on_each_member's_sign": {"agree": 2, "disagree": 0}, "on_each_pair's_order": {"agree": 1, "disagree": 0}}, "r²SCAN against HSE06": {"on_each_member's_sign": {"agree": 2, "disagree": 0}, "on_each_pair's_order": {"agree": 1, "disagree": 0}, "mean_difference": -0.005, "mean_absolute_difference_as_percent_of_the_mean_size": 2.5, "mean_absolute_difference_in_changes_between_members_as_percent_of_their_mean_size": 20.0}, "PBEsol against HSE06": {"on_each_member's_sign": {"agree": 2, "disagree": 0}, "on_each_pair's_order": {"agree": 1, "disagree": 0}, "mean_difference": -0.155, "mean_absolute_difference_as_percent_of_the_mean_size": 10.9, "mean_absolute_difference_in_changes_between_members_as_percent_of_their_mean_size": 14.3}}}, {"quantity": "the change that the defect makes in an atom's O 1s binding energy, in eV, with the defect in charge 0", "methods_and_checks": ["XPS binding energies by ΔSCF in VASP 6.6.1, with plane waves to 420 eV and PAW potentials, in the screened hybrid HSE06, the meta-GGA r²SCAN and the GGA PBEsol, each self-consistent. A binding energy is the total energy with one core electron taken from one atom, less the ground state's, with the atoms held. The valence electrons relax about the hole. The hole is spherical and has no spin, and the other core electrons are frozen, so there are no multiplets, spin–orbit splittings, satellites or widths. The structures were relaxed beforehand in our DFT code's HSE06. The runs have the one k-point (¼, ¼, ¼). The electron leaves the cell, and the hole's periodic images are removed by this study's own solution of Komsa and Pasquarello's model, with the layers' calculated optical permittivities. That leaves a lone hole at its nearest interface, with the thick layer on each side going on for ever, and with any layer of under 8.5 Å between them as it is. No layer has free carriers. The defect has the lowest form that a search found near its site, from starts that were built by rule or proposed by learned potentials. It's named as it was built, and its bonds show what it became. Only a few of the added and near atoms have a hole. Most near ones were picked for a bond to an added atom or for the largest change of their potential in our DFT code, so they aren't typical. Each charge has the spin that a search for lower electronic states found in our DFT code, and keeps it with the hole. Of the charges that stayed at the defect, those given are up to three that HSE06 has lowest as the Fermi level crosses the gap of 4H-SiC, with the one at its top, and the neutral one of a bare O vacancy. None under −4 was tried, and those over +4 only for some impurities and added protons. The defect's own images are removed by that model too, with static permittivities, and its cell is lined up with the clean stack at the far atoms. Each binding energy is calculated as a difference from the same line in a gas, and put on an absolute scale by the measured O 1s at 539.9 eV in H₂O (as given in Huang, J. Chem. Theory Comput., 20, 7990, 2024). A shift uses no measured value. The valence edge of 4H-SiC is its bulk's, at the layer's middle in the clean stack, in each functional's own bands, and a crystal's includes spin–orbit coupling. Its distance from this cell's last filled level is our DFT code's, with r²SCAN's for PBEsol. A measurement from the Fermi level is higher by that level's height over the edge. Against measurements, this study's HSE06 values (r²SCAN's at metals) were off on average by 0.32 eV (28.4%) in 55 shifts of atoms at interfaces or defects (with the right sign in 50 of the 51 of 0.3 eV or more), 0.33 eV (12.1%) in 16 shifts between layers (with the right sign in 16 of the 16 of 0.3 eV or more) and 0.42 eV (42% of a typical shift of 1 eV) in 38 lines counted from another element's or from a metal's Fermi level. Our marks are 25% with nine right signs in ten for each of the first two groups, and 0.5 eV for the third. By those, the first misses. Without GeO₂'s values, whose miss led us to change Ge's PAW file, the first group was 0.29 eV (26.6%) off, and the first misses. 49 more measured values have no calculated one. A measured peak's assignment to a bonding is itself often inferred, and some were measured on another shell, as Ga's and Ge's 3d. Of the shifts in the first two groups, O's 12 were 0.50 eV (32.1%) off. As a test of the frozen core, HSE06's shifts between gas molecules were set against all-electron ΔSCF in PySCF: O 1s was, on average over 15 shifts, 0.02 eV (1%) off. Each value is one atom's, in one small model, and atoms of one bonding differ by a few tenths of an eV in a glass. The core is frozen but for the hole."], "members": [{"member": "interstitial C, 1.0 Å into the amorphous SiO₂ from interface 1: O200, bonded to the added C, with bonds to one C", "note": "With the defect in charge 0, O200 lies 1.5 Å from its own site in the clean stack; 4 bonds beyond the defect's own atoms have formed or broken, so the changes include a rearrangement of the stack."}, {"member": "interstitial C, 1.1 Å into the amorphous SiO₂ from interface 1: O210, bonded to the added C, with bonds to one C and one Si"}, {"member": "interstitial C, 5.7 Å into the amorphous SiO₂ from interface 1: O221, 3.6 Å from the defect's centre, with bonds to two Si", "HSE06": -0.17, "r²SCAN": -0.16, "PBEsol": -0.15}]}, {"quantity": "the change that the defect makes in an atom's O 1s binding energy, in eV, with the defect in charge −1", "methods_and_checks": ["XPS binding energies by ΔSCF in VASP 6.6.1, with plane waves to 420 eV and PAW potentials, in the screened hybrid HSE06, the meta-GGA r²SCAN and the GGA PBEsol, each self-consistent. A binding energy is the total energy with one core electron taken from one atom, less the ground state's, with the atoms held. The valence electrons relax about the hole. The hole is spherical and has no spin, and the other core electrons are frozen, so there are no multiplets, spin–orbit splittings, satellites or widths. The structures were relaxed beforehand in our DFT code's HSE06. The runs have the one k-point (¼, ¼, ¼). The electron leaves the cell, and the hole's periodic images are removed by this study's own solution of Komsa and Pasquarello's model, with the layers' calculated optical permittivities. That leaves a lone hole at its nearest interface, with the thick layer on each side going on for ever, and with any layer of under 8.5 Å between them as it is. No layer has free carriers. The defect has the lowest form that a search found near its site, from starts that were built by rule or proposed by learned potentials. It's named as it was built, and its bonds show what it became. Only a few of the added and near atoms have a hole. Most near ones were picked for a bond to an added atom or for the largest change of their potential in our DFT code, so they aren't typical. Each charge has the spin that a search for lower electronic states found in our DFT code, and keeps it with the hole. Of the charges that stayed at the defect, those given are up to three that HSE06 has lowest as the Fermi level crosses the gap of 4H-SiC, with the one at its top, and the neutral one of a bare O vacancy. None under −4 was tried, and those over +4 only for some impurities and added protons. The defect's own images are removed by that model too, with static permittivities, and its cell is lined up with the clean stack at the far atoms. Each binding energy is calculated as a difference from the same line in a gas, and put on an absolute scale by the measured O 1s at 539.9 eV in H₂O (as given in Huang, J. Chem. Theory Comput., 20, 7990, 2024). A shift uses no measured value. The valence edge of 4H-SiC is its bulk's, at the layer's middle in the clean stack, in each functional's own bands, and a crystal's includes spin–orbit coupling. Its distance from this cell's last filled level is our DFT code's, with r²SCAN's for PBEsol. A measurement from the Fermi level is higher by that level's height over the edge. Against measurements, this study's HSE06 values (r²SCAN's at metals) were off on average by 0.32 eV (28.4%) in 55 shifts of atoms at interfaces or defects (with the right sign in 50 of the 51 of 0.3 eV or more), 0.33 eV (12.1%) in 16 shifts between layers (with the right sign in 16 of the 16 of 0.3 eV or more) and 0.42 eV (42% of a typical shift of 1 eV) in 38 lines counted from another element's or from a metal's Fermi level. Our marks are 25% with nine right signs in ten for each of the first two groups, and 0.5 eV for the third. By those, the first misses. Without GeO₂'s values, whose miss led us to change Ge's PAW file, the first group was 0.29 eV (26.6%) off, and the first misses. 49 more measured values have no calculated one. A measured peak's assignment to a bonding is itself often inferred, and some were measured on another shell, as Ga's and Ge's 3d. Of the shifts in the first two groups, O's 12 were 0.50 eV (32.1%) off. As a test of the frozen core, HSE06's shifts between gas molecules were set against all-electron ΔSCF in PySCF: O 1s was, on average over 15 shifts, 0.02 eV (1%) off. Each value is one atom's, in one small model, and atoms of one bonding differ by a few tenths of an eV in a glass. The core is frozen but for the hole."], "members": [{"member": "interstitial C, 1.1 Å into the amorphous SiO₂ from interface 1: O200, bonded to the added C, with bonds to one C", "note": "With the defect in charge −1, O200 lies 1.6 Å from its own site in the clean stack; 4 bonds beyond the defect's own atoms have formed or broken, so the changes include a rearrangement of the stack.", "HSE06": -0.03, "r²SCAN": -0.11, "PBEsol": -0.24}, {"member": "interstitial C, 1.2 Å into the amorphous SiO₂ from interface 1: O210, bonded to the added C, with bonds to one C and one Si", "HSE06": -0.18, "r²SCAN": -0.14, "PBEsol": -0.11}], "agreement": {"margin": 0.1, "all methods": {"on_each_member's_sign": {"agree": 1, "disagree": 0, "too_close_to_tell": 1}, "on_each_pair's_order": {"agree": 0, "disagree": 1}}, "r²SCAN against HSE06": {"on_each_member's_sign": {"agree": 1, "disagree": 0, "too_close_to_tell": 1}, "on_each_pair's_order": {"agree": 0, "disagree": 0, "too_close_to_tell": 1}, "mean_difference": -0.02, "mean_absolute_difference_as_percent_of_the_mean_size": 57.1, "mean_absolute_difference_in_changes_between_members_as_percent_of_their_mean_size": 80.0}, "PBEsol against HSE06": {"on_each_member's_sign": {"agree": 1, "disagree": 0, "too_close_to_tell": 1}, "on_each_pair's_order": {"agree": 0, "disagree": 1}, "mean_difference": -0.07, "mean_absolute_difference_as_percent_of_the_mean_size": 133.3, "mean_absolute_difference_in_changes_between_members_as_percent_of_their_mean_size": 186.7}}}]}